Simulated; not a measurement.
{"formula": "SrAg2", "space_group": "Imma", "property": "phonon spectrum", "method": {"name": "harmonic phonons by finite displacements in r²SCAN", "program": "The DFT code for the forces and phonopy 4.13 for the interpolation, with our own scripts for the force constants and sums", "known_error": "In our tests on crystals that r²SCAN makes metals without moments, the entropy at 298 K was typically 2% from the measured one and at worst 13% too low (13 crystals), the highest optical frequency at Γ, without any longitudinal shift, typically 4% and at worst 14% (14), and the zone's boundary wasn't tested."}, "notes": ["The force constants are from frozen waves at 12 distinct wavevectors, on a superlattice that is at least 15 Å across.", "The electrons are smeared by 0.15 eV, which weakens any anomaly that comes from the Fermi surface.", "The sums over the modes are given whether or not the crystal survives to each temperature, and leave out anharmonicity, thermal expansion and the electrons' part.", "The k-points can move a metal's low modes far: in our tests a denser mesh raised one by half in one metal, and made a large imaginary one real in another.", "An instability that the Fermi surface causes between the calculated wavevectors could be missed, as could a weak one to a uniform strain.", "The Debye temperature is that of a Debye spectrum with the same mean frequency, and can lie far from the usual one, which rests on the sound waves.", "The dispersion's lines are in the reciprocal axes of the conventional cell, and run from Γ up to the wave that doubles the primitive cell. A point with * is interpolated, which is least sure for the lowest branches, and can make a real mode imaginary.", "Wavevectors q are in the reciprocal axes of the conventional cell."], "caution": "The crystal's structure or ground state is in some doubt; see the notes after the results.", "structure": {"cell": {"a": 4.829, "b": 7.703, "c": 8.231}, "sites": [["Sr", "4e", 0, 0.25, 0.0446], ["Ag", "8h", 0, 0.0554, 0.6634]], "relaxed_in": "r²SCAN", "starting_structure": "a measured one from the Crystallography Open Database"}, "values": {"has_imaginary_modes": false, "highest_frequency_cm-1": 143, "optical_frequencies_at_gamma_cm-1": [61, 63, 66, 72, 86, 98, 98, 107, 107, 110, 118, 126, 133, 133, 135], "frequencies_at_zone_boundary_cm-1": {"q = (0, 1/2, 1/2)": [42, 43, 48, 53, 62, 74, 74, 79, 86, 98, 104, 106, 109, 116, 123, 128, 132, 136], "q = (0, 0, 1)": [43, 53, 59, 63, 65, 76, 76, 84, 85, 87, 89, 93, 112, 116, 124, 129, 130, 140], "q = (1/2, 0, 1/2)": [47, 54, 56, 58, 65, 68, 84, 87, 88, 88, 95, 104, 114, 115, 122, 129, 136, 137], "q = (1/2, 1/2, 0)": [51, 51, 58, 58, 63, 63, 84, 84, 93, 93, 105, 105, 109, 109, 123, 123, 135, 135]}, "dispersion_cm-1": {"(ζ, 0, 0)": {"ζ = 0": [0, 0, 0, 61, 63, 66, 72, 86, 98, 98, 107, 107, 110, 118, 126, 133, 133, 135], "ζ = 1/4*": [26, 31, 56, 60, 63, 65, 66, 88, 94, 99, 101, 106, 113, 115, 118, 132, 132, 143], "ζ = 1/2": [44, 55, 57, 59, 62, 64, 85, 87, 87, 90, 104, 106, 107, 116, 116, 127, 135, 141], "ζ = 3/4*": [45, 57, 63, 66, 67, 67, 68, 82, 84, 86, 92, 101, 118, 119, 123, 127, 133, 136], "ζ = 1": [43, 53, 59, 63, 65, 76, 76, 84, 85, 87, 89, 93, 112, 116, 124, 129, 130, 140]}, "(0, ζ, 0)": {"ζ = 0": [0, 0, 0, 61, 63, 66, 72, 86, 98, 98, 107, 107, 110, 118, 126, 133, 133, 135], "ζ = 1/4*": [16, 18, 33, 61, 63, 63, 73, 88, 95, 97, 105, 108, 110, 118, 126, 131, 132, 135], "ζ = 1/2": [32, 34, 58, 58, 62, 63, 74, 91, 91, 96, 100, 101, 115, 120, 121, 125, 131, 138], "ζ = 3/4*": [43, 46, 59, 61, 62, 72, 75, 87, 91, 91, 92, 93, 114, 115, 124, 127, 130, 139], "ζ = 1": [43, 53, 59, 63, 65, 76, 76, 84, 85, 87, 89, 93, 112, 116, 124, 129, 130, 140]}, "(0, 0, ζ)": {"ζ = 0": [0, 0, 0, 61, 63, 66, 72, 86, 98, 98, 107, 107, 110, 118, 126, 133, 133, 135], "ζ = 1/4*": [16, 18, 34, 61, 63, 66, 73, 79, 92, 98, 107, 109, 111, 117, 126, 132, 134, 134], "ζ = 1/2": [32, 37, 60, 61, 64, 66, 69, 75, 83, 96, 101, 106, 111, 118, 126, 131, 133, 137], "ζ = 3/4*": [42, 50, 59, 60, 67, 67, 75, 80, 88, 90, 94, 98, 105, 122, 122, 130, 131, 139], "ζ = 1": [43, 53, 59, 63, 65, 76, 76, 84, 85, 87, 89, 93, 112, 116, 124, 129, 130, 140]}}, "density_of_states": {"bin_width_cm-1": 10, "percent_of_modes": [0, 0, 1, 2, 6, 11, 13, 6, 11, 9, 10, 9, 11, 11, 0]}, "mean_frequency_cm-1": 90, "mean_frequency_by_element_cm-1": {"Sr": 98, "Ag": 87}, "debye_temperature_of_the_mean_frequency_K": 173, "widest_gap_cm-1": 0, "zero_point_energy_meV_per_atom": 16.8, "vibrational_free_energy_meV_per_atom": {"50 K": 15, "100 K": 7, "200 K": -25, "298 K": -69, "600 K": -247, "1000 K": -545}, "vibrational_entropy_J_per_K_mol_atoms": {"50 K": 9.1, "100 K": 21.9, "200 K": 37.9, "298 K": 47.6, "600 K": 64.8, "1000 K": 77.5}, "isochoric_heat_capacity_J_per_K_mol_atoms": {"50 K": 14.7, "100 K": 21.5, "200 K": 24.0, "298 K": 24.5, "600 K": 24.8, "1000 K": 24.9}, "isochoric_specific_heat_at_298_K_J_per_g_K": 0.242, "mean_on_site_force_constant_N_per_m": {"Sr": 52, "Ag": 54}, "rms_displacement_along_one_axis_at_298_K_Å": {"Sr": 0.116, "Ag": 0.125}, "rms_displacement_along_one_axis_at_0_K_Å": {"Sr": 0.047, "Ag": 0.046}, "rms_displacement_by_axis_at_298_K_Å": {"Sr": {"a": 0.122, "b": 0.109, "c": 0.116}, "Ag": {"a": 0.114, "b": 0.142, "c": 0.117}}}, "ground_state": {"method": "r²SCAN", "program": "dft", "energy_above_hull_meV_per_atom": 0, "magnetic_order": "none"}, "notes_on_the_results": {"notes": ["The zone's boundary is listed only where a wave doubles the cell. The softest mode there has 81% of its kinetic energy on Ag and 19% on Sr, and moves the atoms mostly along a. Ag moves furthest.", "The spectrum has no gap wider than 6 cm⁻¹.", "The remaining notes are on the crystal's structure and ground state.", "Learned potentials relaxed some other structures of this formula and put them higher, and DFT didn't calculate them, so one may still be lower."]}, "run_times": {"this_property": ["r²SCAN single point, 58 runs: from 25 s (6 atoms, 768 k-points) to 3.3 min (24 atoms, 192 k-points) on 16 vCPUs, summing to 98 min.", "phonopy, phonon spectrum and thermal properties from given force constants (6 atoms): 2 s on 4 vCPUs (AMD EPYC).", "phonopy, phonon density of states from given force constants (6 atoms): 2 s on 4 vCPUs (AMD EPYC).", "phonopy, phonon dispersion from given force constants (6 atoms): 2 s on 4 vCPUs (AMD EPYC).", "Together these used 26 vCPU-hours."]}}